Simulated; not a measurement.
{"material": "amorphous SiO₂/largely crystalline HfO₂ with an oxide layer of Mg, at 10.9×10¹⁴ cations/cm²", "family": "thinner and thicker dipole layers between amorphous silica and largely crystalline hafnia", "design": {"dopant": "Mg", "codopant": null, "share": 50, "cations": 12}, "added_cations_1e14_per_cm2": {"Mg": 10.88}, "method": "Learned potentials made this structure. NEP89 quenched the two films, and PET-MAD relaxed them, and then, with every mass set to 25 u, melted the middle of the stack at 5000 K, held it at 3200 K for 4.5 ps, cooled it to 1400 K in 9 ps and then to 100 K, and relaxed it. r²SCAN at 500 eV (PAW, Γ point, dipole correction) then relaxed it for up to 12 steps, towards 0.12 eV/Å. Atoms tagged 0 stayed where the potentials put them, and those tagged 2 moved as one body. The undoped stacks' and crystalline oxides' values were calculated beforehand in the DFT code, with the same PAW files. A threshold shift is the vacuum step of a blank, which is the same stack with a layer of HfO₂, less this stack's. The blank's layer has as many cations as this one. What HSE06 adds to the blank is taken from a blank with eight. No cell was tested for whether bonds still join the silica to the hafnia.", "check_against_measurements": "At this dose the method failed its check. With La, Al and Y, mean shifts from the blank were 0.37 V off, where predicting no shift gives 0.29, though the three came out in the measured order. From the stack with no layer, which wasn't the check's zero, they were 0.20 V off. The measured values were interpolated or scaled from other doses, and the other elements and quantities are unchecked at this one. Measured with Mg alone, in other stacks: −0.2 V (Ritzenthaler et al., ICICDT 2015) and −0.5 V (Sato et al., VLSI Symposium 2008), both at unknown doses.", "limits": "There is no silicon channel, gate metal or fixed charge, and the layer was put at the interface by hand. The potentials have no explicit long-range electrostatics. PET-MAD's energies favour large dipoles more than r²SCAN's do, so it probably exaggerates differences between layers. The slab's free faces can set its gap. The melt's height is fixed by an assumed volume for each oxide, which the added thickness mostly repeats.", "note": "This is one small glass. Its step scatters from glass to glass by 0.6 to 1.2 V, depending on the layer, so only the mean of many is a prediction. A state's shares are as the DFT code divides it among the atoms, and another division would give other shares.", "zero_of_the_shifts": "The blank only adds HfO₂ to HfO₂, which should shift nothing, yet its vacuum step lies 0.41 ± 0.05 V from that of the stack with no layer, for an unknown cause. So the zero of these shifts is unsure by about that much, and those from the blank were mostly more negative than the measured ones.", "threshold_shift_of_all_cells_V": {"mean": -0.498, "standard_error": 0.091, "cells": 128, "mean_from_the_stack_with_no_layer": -0.088}, "r2SCAN": {"vacuum_step_hafnia_less_silica_eV": -1.343, "slab_gap_eV": 4.215, "highest_filled_state_shares": {"O": 0.94, "Si": 0.02, "Hf": 0.02, "Mg": 0.02}, "lowest_empty_state_shares": {"O": 0.41, "Si": 0.0, "Hf": 0.58, "Mg": 0.0}, "threshold_shift_V": 0.275, "largest_force_left_eV_per_angstrom": 0.106, "dopants": {"Mg": {"effective_coordination_number": 4.17, "oxygen_bond_angstrom": 1.999, "share_of_its_oxygens_on_Si": 0.68, "share_of_its_oxygens_on_Hf": 0.44}}, "Si_O_Si_bridges": 37, "oxygens_on_one_Si": 22, "O_O_bonds": 0}, "structure_from_the_learned_potentials": {"cell_angstrom": [10.5, 10.5, 29.0], "elements": "O O Si O Si O Si O O O O Si O Si O O Si O O O O O O Si O O O O Si O O O Si Si Si O O Si O O Si O Si O O Si Si O O Si O Si Si O Si Si O O O O O O O O O O O Si O O Si Si Hf O O Hf O Hf Hf O O O O O O Hf O Hf O O O O O Hf Hf O Hf Hf O O Hf Hf O O Hf Hf Hf O O Hf O Hf O O O O O O Hf Hf O O O Hf O Hf O O O O O O O O O O O O Hf O O O Hf Hf O O O Mg Mg O O O Mg Mg O Mg Mg Mg Mg O Mg O O O Mg Mg Mg O", "tags": "111000110001001010101111110011110111101001001100010100001011100110110101222222112212222211212222122111211211212111222212121211211121111121121121111111111111111111111111", "positions_angstrom": [[7.095, 3.881, 16.878], [3.489, 6.287, 9.738], [0.337, 6.02, 10.832], [10.055, 2.446, 9.1], [4.059, 4.326, 6.15], [10.076, 6.903, 7.942], [4.173, 7.398, 10.787], [9.956, 8.079, 15.284], [9.13, 8.247, 6.063], [6.52, 6.773, 7.905], [8.006, 0.011, 5.995], [1.811, 9.117, 11.919], [5.602, 4.932, 6.084], [1.937, 6.441, 5.842], [0.991, 7.216, 9.901], [5.473, 0.71, 6.733], [7.171, 3.363, 15.338], [7.048, 4.171, 8.137], [7.194, 7.02, 12.681], [9.766, 10.467, 7.848], [8.905, 0.471, 10.371], [5.467, 8.004, 9.982], [3.28, 1.101, 10.663], [3.743, 1.936, 9.432], [5.386, 2.235, 9.32], [9.561, 6.48, 11.701], [3.003, 5.303, 5.304], [2.064, 6.485, 7.468], [9.648, 10.248, 11.631], [6.198, 4.173, 14.282], [3.045, 3.477, 9.798], [4.321, 6.667, 12.238], [3.913, 1.186, 6.577], [8.263, 7.425, 11.598], [6.454, 3.498, 9.466], [2.231, 10.148, 13.127], [1.492, 5.311, 11.712], [9.46, 9.825, 6.358], [5.364, 4.651, 9.886], [7.665, 1.368, 8.19], [1.809, 9.397, 6.1], [7.987, 7.648, 9.988], [6.841, 5.403, 7.082], [6.835, 9.361, 8.109], [8.749, 8.931, 12.089], [9.497, 3.434, 10.304], [6.793, 7.977, 8.964], [0.389, 10.054, 5.574], [3.007, 0.001, 5.867], [5.878, 0.392, 14.941], [3.948, 2.685, 5.858], [3.864, 4.819, 9.223], [1.074, 7.456, 8.303], [0.328, 6.162, 5.537], [9.141, 1.09, 8.864], [9.542, 6.713, 6.415], [3.389, 2.545, 15.328], [3.537, 4.511, 7.631], [1.334, 10.35, 16.145], [0.837, 3.191, 14.545], [10.155, 4.852, 9.88], [3.166, 1.264, 8.022], [1.465, 8.93, 7.662], [2.989, 2.868, 12.899], [3.104, 8.635, 11.016], [2.218, 7.992, 5.338], [7.82, 3.339, 10.391], [10.02, 6.762, 16.21], [8.254, 5.712, 6.302], [10.26, 2.944, 11.654], [6.946, 0.243, 7.239], [2.416, 3.408, 14.366], [9.89, 8.822, 23.258], [2.886, 2.325, 21.69], [8.135, 4.729, 23.685], [8.139, 0.914, 22.17], [9.884, 2.327, 21.687], [4.637, 0.914, 22.173], [3.208, 6.407, 15.936], [9.707, 1.273, 18.021], [2.886, 7.572, 21.673], [1.138, 9.966, 23.69], [8.168, 1.204, 20.083], [8.141, 9.971, 23.691], [9.888, 5.045, 21.87], [6.388, 8.823, 23.262], [6.386, 10.299, 21.881], [1.14, 6.16, 22.153], [8.677, 3.106, 14.815], [6.398, 1.092, 18.171], [4.634, 9.97, 23.696], [3.801, 8.525, 17.66], [9.893, 7.573, 21.67], [2.888, 3.578, 23.271], [6.387, 3.581, 23.266], [8.136, 2.285, 23.642], [2.829, 2.445, 19.473], [9.886, 3.579, 23.269], [9.889, 10.299, 21.875], [9.985, 4.022, 17.877], [4.738, 10.291, 18.389], [8.125, 5.221, 18.013], [4.639, 2.283, 23.646], [4.701, 3.562, 19.344], [6.438, 7.704, 19.586], [1.138, 0.914, 22.169], [9.843, 2.625, 19.546], [3.008, 6.138, 18.032], [1.138, 7.524, 23.629], [9.926, 7.894, 19.577], [1.138, 4.723, 23.687], [1.217, 5.027, 18.406], [2.453, 3.588, 17.866], [6.392, 6.273, 18.106], [6.388, 5.046, 21.865], [8.141, 7.53, 23.624], [6.383, 2.325, 21.686], [2.89, 5.043, 21.873], [3.07, 7.744, 19.442], [8.139, 6.163, 22.151], [2.566, 7.749, 14.859], [4.639, 4.727, 23.687], [8.243, 6.434, 19.935], [2.888, 8.821, 23.261], [2.944, 0.841, 18.076], [8.101, 10.403, 18.511], [1.134, 2.28, 23.643], [4.672, 6.459, 20.064], [6.916, 9.647, 14.951], [4.783, 10.406, 16.086], [6.39, 7.576, 21.672], [6.525, 9.059, 17.934], [1.124, 6.453, 19.944], [0.913, 5.84, 16.26], [1.064, 1.192, 19.889], [1.071, 3.706, 19.948], [4.641, 7.529, 23.624], [8.131, 8.98, 19.94], [6.332, 2.486, 19.62], [2.888, 10.297, 21.877], [4.727, 8.983, 19.926], [4.599, 1.15, 20.043], [4.638, 6.162, 22.152], [0.872, 10.495, 18.061], [0.625, 9.887, 11.067], [5.089, 6.746, 15.43], [5.112, 0.822, 13.573], [1.785, 3.395, 11.393], [2.44, 6.473, 13.045], [7.972, 3.711, 19.463], [9.717, 9.277, 18.011], [8.836, 5.677, 15.963], [5.777, 6.119, 13.617], [1.221, 9.066, 14.589], [1.34, 8.909, 19.308], [3.002, 0.815, 16.05], [8.601, 9.136, 14.1], [4.746, 5.262, 18.537], [9.864, 2.31, 13.473], [9.791, 6.75, 17.895], [3.525, 0.864, 12.488], [6.445, 1.864, 15.367], [9.603, 0.402, 13.131], [2.879, 4.992, 14.463], [10.085, 4.046, 15.811], [5.605, 8.436, 16.237], [4.903, 2.754, 14.05], [1.141, 7.909, 12.722]]}, "structure_after_r2SCAN": {"cell_angstrom": [10.5, 10.5, 29.0], "elements": "O O Si O Si O Si O O O O Si O Si O O Si O O O O O O Si O O O O Si O O O Si Si Si O O Si O O Si O Si O O Si Si O O Si O Si Si O Si Si O O O O O O O O O O O Si O O Si Si Hf O O Hf O Hf Hf O O O O O O Hf O Hf O O O O O Hf Hf O Hf Hf O O Hf Hf O O Hf Hf Hf O O Hf O Hf O O O O O O Hf Hf O O O Hf O Hf O O O O O O O O O O O O Hf O O O Hf Hf O O O Mg Mg O O O Mg Mg O Mg Mg Mg Mg O Mg O O O Mg Mg Mg O", "tags": "111000110001001010101111110011110111101001001100010100001011100110110101222222112212222211212222122111211211212111222212121211211121111121121121111111111111111111111111", "positions_angstrom": [[7.281, 4.119, 16.734], [3.51, 6.31, 9.697], [0.341, 6.041, 10.813], [10.055, 2.446, 9.1], [4.059, 4.326, 6.15], [10.076, 6.903, 7.942], [4.186, 7.446, 10.715], [10.146, 8.312, 15.136], [9.13, 8.247, 6.063], [6.52, 6.773, 7.905], [8.006, 0.011, 5.995], [1.903, 9.267, 11.79], [5.602, 4.932, 6.084], [1.937, 6.441, 5.842], [0.989, 7.242, 9.897], [5.473, 0.71, 6.733], [7.374, 3.581, 15.2], [7.048, 4.171, 8.137], [7.246, 7.222, 12.631], [9.766, 10.467, 7.848], [8.9, 0.513, 10.372], [5.492, 8.03, 9.955], [3.312, 1.107, 10.626], [3.752, 1.955, 9.406], [5.392, 2.26, 9.304], [9.571, 6.486, 11.695], [3.003, 5.303, 5.304], [2.064, 6.485, 7.468], [9.761, 10.328, 11.565], [6.405, 4.38, 14.135], [3.057, 3.492, 9.776], [4.353, 6.761, 12.173], [3.913, 1.186, 6.577], [8.34, 7.512, 11.546], [6.464, 3.513, 9.469], [2.362, 10.293, 12.987], [1.508, 5.373, 11.703], [9.46, 9.825, 6.358], [5.376, 4.666, 9.905], [7.665, 1.368, 8.19], [1.809, 9.397, 6.1], [8.03, 7.686, 9.946], [6.841, 5.403, 7.082], [6.835, 9.361, 8.109], [8.93, 8.98, 11.999], [9.515, 3.448, 10.29], [6.793, 7.977, 8.964], [0.389, 10.054, 5.574], [3.007, 0.001, 5.867], [6.11, 0.599, 14.752], [3.948, 2.685, 5.858], [3.882, 4.831, 9.213], [1.074, 7.456, 8.303], [0.328, 6.162, 5.537], [9.141, 1.09, 8.864], [9.542, 6.713, 6.415], [3.665, 2.75, 15.158], [3.537, 4.511, 7.631], [1.571, 10.604, 15.946], [1.068, 3.307, 14.424], [10.178, 4.864, 9.861], [3.166, 1.264, 8.022], [1.465, 8.93, 7.662], [3.17, 3.018, 12.75], [3.142, 8.7, 10.879], [2.218, 7.992, 5.338], [7.832, 3.362, 10.397], [10.238, 6.978, 16.016], [8.254, 5.712, 6.302], [10.314, 2.98, 11.624], [6.946, 0.243, 7.239], [2.64, 3.575, 14.22], [10.187, 9.124, 23.012], [3.183, 2.627, 21.444], [8.432, 5.031, 23.439], [8.436, 1.217, 21.924], [10.181, 2.629, 21.441], [4.934, 1.217, 21.927], [3.375, 6.607, 15.74], [9.992, 1.555, 17.78], [3.184, 7.875, 21.427], [1.435, 10.269, 23.444], [8.461, 1.494, 19.838], [8.438, 10.273, 23.445], [10.185, 5.348, 21.624], [6.686, 9.126, 23.016], [6.684, 10.602, 21.635], [1.437, 6.463, 21.907], [8.888, 3.32, 14.706], [6.688, 1.374, 17.935], [4.932, 10.272, 23.45], [4.078, 8.814, 17.456], [10.19, 7.875, 21.424], [3.186, 3.88, 23.025], [6.684, 3.884, 23.02], [8.433, 2.587, 23.396], [3.135, 2.745, 19.228], [10.183, 3.881, 23.023], [10.186, 10.602, 21.629], [10.251, 4.289, 17.677], [5.026, 10.585, 18.168], [8.379, 5.492, 17.822], [4.936, 2.585, 23.4], [4.996, 3.876, 19.118], [6.72, 8.002, 19.348], [1.435, 1.216, 21.923], [10.128, 2.899, 19.31], [3.248, 6.436, 17.82], [1.435, 7.827, 23.383], [10.208, 8.18, 19.346], [1.435, 5.025, 23.441], [1.478, 5.302, 18.209], [2.756, 3.899, 17.636], [6.682, 6.586, 17.857], [6.685, 5.348, 21.619], [8.438, 7.833, 23.378], [6.68, 2.628, 21.44], [3.187, 5.345, 21.627], [3.356, 8.039, 19.218], [8.436, 6.466, 21.905], [2.724, 7.956, 14.687], [4.936, 5.03, 23.441], [8.518, 6.72, 19.703], [3.185, 9.124, 23.015], [3.221, 1.129, 17.854], [8.384, 10.678, 18.28], [1.431, 2.582, 23.397], [4.964, 6.744, 19.809], [7.115, 9.836, 14.781], [5.018, 10.649, 15.9], [6.687, 7.878, 21.426], [6.802, 9.344, 17.71], [1.392, 6.742, 19.718], [1.125, 6.058, 16.038], [1.351, 1.485, 19.653], [1.37, 3.99, 19.726], [4.938, 7.832, 23.378], [8.412, 9.273, 19.712], [6.619, 2.783, 19.362], [3.185, 10.6, 21.631], [5.012, 9.284, 19.709], [4.897, 1.457, 19.8], [4.935, 6.464, 21.906], [1.148, 10.774, 17.862], [0.724, 10.046, 10.94], [5.262, 6.928, 15.305], [5.337, 1.007, 13.382], [1.811, 3.466, 11.357], [2.472, 6.627, 12.939], [8.262, 3.999, 19.264], [10.006, 9.552, 17.799], [9.053, 5.898, 15.774], [5.86, 6.274, 13.504], [1.373, 9.284, 14.447], [1.624, 9.192, 19.093], [3.249, 1.024, 15.846], [8.775, 9.256, 13.978], [5.028, 5.56, 18.255], [10.037, 2.37, 13.454], [10.041, 7.005, 17.685], [3.676, 1.004, 12.422], [6.686, 2.068, 15.165], [9.748, 0.467, 13.074], [3.059, 5.163, 14.305], [10.325, 4.277, 15.62], [5.799, 8.639, 16.073], [5.144, 2.947, 13.828], [1.2, 8.086, 12.614]]}, "run_times": ["melt and quench of 2 cells with the learned potential PET-MAD, 64 runs (168 atoms): 2,048 to 5,435 s each on 4 vCPUs (AMD EPYC, Intel Xeon).", "r²SCAN relaxation, 128 runs (168 atoms): 111 to 1,016 s each on 16 vCPUs (AMD EPYC, Intel Xeon).", "HSE06 single point, 4 runs (168 atoms): 385 to 671 s each on 16 vCPUs (AMD EPYC, Intel Xeon)."]}